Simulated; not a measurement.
{"formula": "LaRhSi2", "space_group": "Pnma", "property": "Bader charges", "method": {"name": "r²SCAN, with Bader's analysis of the density", "program": "our DFT code", "known_error": "In our tests on over 100 crystals, our DFT code's and VASP's mean charges of an element differed by 0.01 e in the median, and by about 0.3 e at most, in perchlorates, where our DFT code's match a calculation with all the electrons."}, "notes": ["Sites are numbered by element in the order of the structure's list, and are given only where an element's atoms differ by 0.05 e or more.", "A Bader charge is not an oxidation state: in a salt it's usually smaller, and in an alloy it also counts how the atoms share the space.", "Our own script averages the atoms' charges, and gives any maximum of the density on a bond between two like atoms of a non-metal or metalloid to those atoms.", "Electrons between the atoms, as in an electride, count as an atom's unless the density has a maximum there."], "caution": "The crystal's structure or ground state is in some doubt; see the notes after the results.", "values": {"mean_charges_e": {"La": 1.49, "Rh": -1.03, "Si": -0.23}, "charges_of_unlike_sites_e": {"Si1": -0.42, "Si2": -0.04}, "mean_basin_volumes_Å3": {"La": 21.0, "Rh": 20.1, "Si": 17.7}}, "structure": {"cell": {"a": 7.183, "b": 4.115, "c": 10.34}, "sites": [["La", "4c", 0.1458, 0.25, 0.1268], ["Rh", "4c", 0.4987, 0.25, 0.8841], ["Si", "4c", 0.1652, 0.25, 0.8212], ["Si", "4c", 0.1809, 0.25, 0.4235]], "relaxed_in": "r²SCAN", "starting_structure": "a calculated one from the Alexandria database"}, "ground_state": {"method": "r²SCAN", "program": "our DFT code", "energy_above_hull_meV_per_atom": 28, "magnetic_order": "none"}, "notes_on_the_results": {"notes": ["The remaining notes are on the crystal's structure and ground state.", "Another structure of this formula, one built by analogy with a form of PrRhSi₂, in space group Cmcm, lies 23 meV per atom below the crystal."]}, "run_times": {"this_property": ["Our DFT code, r²SCAN single point with Bader charges (16 atoms, 288 k-points): 19 s on 16 vCPUs (Intel Xeon)."]}}